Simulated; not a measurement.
{"material": "amorphous SiO₂/largely crystalline HfO₂ with an oxide layer of 50% Tl and 50% Y", "family": "dipole layers between amorphous silica and largely crystalline hafnia", "design": {"dopant": "Y", "codopant": "Tl", "share": 50}, "added_cations_1e14_per_cm2": {"Tl": 3.63, "Y": 3.63}, "method": "Learned potentials made this structure. NEP89 quenched the two films, and PET-MAD relaxed them, and then, with every mass set to 25 u, melted the middle of the stack at 5000 K, held it at 3200 K for 4.5 ps, cooled it to 1400 K in 9 ps and then to 100 K, and relaxed it. r²SCAN at 500 eV (PAW, Γ point, dipole correction) then relaxed it for up to 12 steps, towards 0.12 eV/Å. Atoms tagged 0 stayed where the potentials put them, and those tagged 2 moved as one body. The undoped stacks' and crystalline oxides' values were calculated beforehand in the DFT code, with the same PAW files. A threshold shift is the vacuum step of a blank, which is the same stack with a layer of HfO₂, less this stack's.", "check_against_measurements": "This method missed its check: for six elements, differences between mean shifts were 0.32 V off, where 0.25 was allowed and predicting no change gives 0.44. That supports a large change's direction, and not its size. The other quantities are unchecked. No measured shift was compared for Tl. Measured with Y alone, in other stacks: −0.14 V for 0.1 nm of its oxide, and −0.22 V for 0.7 nm (Zheng et al., IEEE Transactions on Electron Devices, 2022).", "limits": "There is no silicon channel, gate metal or fixed charge, and the layer was put at the interface by hand. The potentials have no explicit long-range electrostatics. PET-MAD's energies favour large dipoles more than r²SCAN's do, so it probably exaggerates differences between layers. The slab's free faces can set its gap. The melt's height is fixed by an assumed volume for each oxide, which the added thickness mostly repeats.", "note": "This is one small glass. Its step scatters from glass to glass by 0.6 to 1.2 V, depending on the layer, so only the mean of many is a prediction. A state's shares are as the DFT code divides it among the atoms, and another division would give other shares.", "zero_of_the_shifts": "The blank only adds HfO₂ to HfO₂, which should shift nothing, yet its vacuum step lies 0.26 ± 0.05 V from that of the stack with no layer, for an unknown cause. So the zero of these shifts is unsure by about that much, and those from the blank were mostly more negative than the measured ones.", "threshold_shift_of_all_cells_V": {"mean": -0.823, "standard_error": 0.08, "cells": 124, "mean_from_the_stack_with_no_layer": -0.56}, "r2SCAN": {"vacuum_step_hafnia_less_silica_eV": -1.646, "slab_gap_eV": 3.878, "highest_filled_state_shares": {"Si": 0.01, "O": 0.63, "Hf": 0.04, "Y": 0.01, "Tl": 0.32}, "lowest_empty_state_shares": {"Si": 0.0, "O": 0.4, "Hf": 0.58, "Y": 0.0, "Tl": 0.03}, "threshold_shift_V": 0.046, "largest_force_left_eV_per_angstrom": 0.07, "dopants": {"Tl": {"effective_coordination_number": 3.68, "oxygen_bond_angstrom": 2.634, "share_of_its_oxygens_on_Si": 0.47, "share_of_its_oxygens_on_Hf": 0.6}, "Y": {"effective_coordination_number": 5.32, "oxygen_bond_angstrom": 2.263, "share_of_its_oxygens_on_Si": 0.44, "share_of_its_oxygens_on_Hf": 0.56}}, "Si_O_Si_bridges": 44, "oxygens_on_one_Si": 8, "O_O_bonds": 0}, "structure_from_the_learned_potentials": {"cell_angstrom": [10.5, 10.5, 29.0], "elements": "Si Si Si Si O Si O O O O O O O O Si O Si O O O O Si Si O Si O Si Si O Si O Si O O Si O O Si Si O Si O O O Si O Si O O O O O O O O Si O O O Si O O O O O O Si O O O Si O O O O Hf Hf Hf O O Hf O Hf O Hf O O Hf O O Hf Hf O O Hf Hf O O Hf Hf O O O O Hf O O Hf O Hf O O Hf O O O O O O O Hf O O O O Hf Hf O O O O O Hf Hf O O O O O O O O Hf Hf Y Y O Y Tl O O O Tl Y O O Tl O Tl O", "tags": "1011010101001010100110011001000000101001000111001101111100101101010111101222222221111221111221211111112211122121212122121112112122111222121222221111111111111111", "positions_angstrom": [[4.721, 9.465, 13.905], [0.029, 0.477, 6.222], [3.008, 1.276, 12.497], [1.323, 0.974, 9.848], [0.359, 4.674, 5.582], [9.52, 2.509, 10.988], [9.82, 3.483, 7.604], [6.419, 1.145, 12.0], [0.684, 6.24, 7.792], [3.904, 0.06, 13.017], [0.181, 1.954, 5.57], [3.672, 9.9, 7.874], [10.279, 7.449, 10.159], [10.15, 7.222, 5.593], [4.887, 3.895, 9.437], [7.643, 7.976, 5.671], [10.307, 6.178, 9.135], [6.54, 6.491, 7.469], [8.519, 3.264, 5.302], [5.197, 0.137, 9.896], [1.45, 8.325, 12.135], [5.299, 6.483, 8.481], [2.772, 0.63, 7.272], [4.584, 4.867, 13.037], [5.369, 1.449, 10.866], [7.267, 3.893, 7.524], [9.726, 9.904, 8.742], [3.513, 5.018, 11.825], [4.418, 3.445, 7.973], [9.18, 8.419, 6.098], [9.658, 9.838, 5.422], [4.358, 3.107, 6.403], [4.987, 6.878, 5.391], [2.139, 1.494, 8.5], [0.565, 4.871, 11.596], [1.559, 10.446, 6.43], [3.912, 8.148, 13.247], [0.732, 6.16, 6.162], [6.57, 6.749, 5.881], [5.207, 8.012, 9.083], [3.713, 6.039, 6.053], [9.44, 8.628, 7.717], [3.912, 6.239, 7.657], [5.839, 2.716, 9.966], [4.34, 9.372, 9.307], [3.253, 6.542, 11.377], [8.556, 4.02, 8.479], [9.779, 0.637, 7.666], [4.071, 2.09, 11.602], [10.1, 3.663, 12.088], [2.232, 6.563, 5.66], [0.235, 2.135, 10.022], [5.675, 5.321, 9.515], [9.294, 8.492, 12.48], [8.497, 3.274, 9.945], [10.492, 7.705, 11.785], [7.074, 5.351, 5.231], [8.817, 5.601, 8.802], [9.019, 1.393, 11.987], [9.993, 3.36, 5.993], [0.605, 5.042, 10.022], [1.936, 0.838, 11.356], [3.708, 4.437, 5.705], [0.687, 10.017, 9.489], [3.584, 1.677, 6.314], [1.999, 4.449, 12.269], [7.146, 3.866, 5.899], [3.664, 4.227, 10.425], [3.368, 8.993, 10.559], [8.541, 9.988, 9.796], [3.029, 8.07, 11.862], [5.812, 2.971, 5.669], [4.226, 3.677, 16.183], [0.667, 6.519, 23.716], [7.67, 6.519, 23.709], [4.17, 10.4, 22.239], [5.919, 2.565, 23.339], [7.67, 10.402, 22.24], [5.919, 4.035, 21.946], [9.422, 6.564, 21.754], [9.419, 2.564, 23.346], [6.071, 10.473, 17.942], [0.631, 9.338, 17.802], [3.917, 2.16, 18.504], [1.957, 6.652, 16.338], [5.921, 6.563, 21.754], [9.42, 4.036, 21.955], [4.313, 4.102, 18.233], [9.322, 10.304, 17.473], [4.141, 5.12, 20.075], [7.86, 9.308, 18.594], [7.67, 5.15, 22.236], [7.666, 3.712, 23.767], [0.67, 5.706, 20.063], [0.67, 5.152, 22.242], [4.663, 5.316, 15.08], [6.362, 2.935, 18.393], [7.526, 0.201, 20.053], [7.459, 4.297, 17.295], [2.292, 1.143, 19.525], [4.085, 6.954, 16.183], [9.13, 5.191, 18.072], [2.416, 1.316, 21.757], [2.418, 9.288, 21.955], [0.239, 3.796, 17.512], [0.839, 10.331, 19.885], [1.316, 2.677, 16.189], [0.668, 10.402, 22.242], [5.921, 1.312, 21.756], [6.08, 6.743, 19.607], [2.416, 6.567, 21.758], [0.487, 5.247, 16.112], [4.17, 5.151, 22.238], [4.315, 9.925, 15.452], [4.171, 6.517, 23.712], [7.712, 7.897, 20.073], [9.418, 9.287, 21.95], [4.17, 3.71, 23.765], [4.132, 0.198, 20.103], [5.92, 9.285, 21.95], [5.774, 1.209, 19.431], [9.705, 8.08, 18.573], [7.615, 5.337, 20.155], [0.669, 1.27, 23.717], [6.665, 4.917, 15.555], [9.287, 6.47, 19.676], [2.419, 2.564, 23.342], [9.008, 3.055, 16.698], [7.668, 8.961, 23.767], [0.666, 8.962, 23.767], [2.049, 7.794, 18.213], [1.164, 2.726, 19.001], [2.59, 6.481, 19.634], [2.418, 7.815, 23.343], [4.17, 8.959, 23.766], [0.67, 3.712, 23.769], [2.62, 5.479, 14.757], [7.67, 1.27, 23.716], [4.292, 7.684, 19.486], [4.169, 1.268, 23.711], [2.42, 4.037, 21.953], [9.419, 1.316, 21.76], [5.92, 7.813, 23.339], [9.418, 7.814, 23.34], [7.87, 10.058, 11.794], [4.507, 8.811, 17.488], [6.3, 9.283, 13.623], [1.229, 3.916, 14.407], [9.139, 2.301, 19.693], [2.32, 0.14, 17.637], [6.519, 7.96, 17.872], [2.55, 5.213, 17.954], [8.581, 0.975, 15.543], [3.17, 1.51, 16.068], [5.841, 5.414, 18.049], [0.034, 6.161, 12.414], [7.103, 3.297, 13.008], [0.924, 8.347, 16.056], [8.272, 7.766, 14.765], [2.47, 2.038, 13.834]]}, "structure_after_r2SCAN": {"cell_angstrom": [10.5, 10.5, 29.0], "elements": "Si Si Si Si O Si O O O O O O O O Si O Si O O O O Si Si O Si O Si Si O Si O Si O O Si O O Si Si O Si O O O Si O Si O O O O O O O O Si O O O Si O O O O O O Si O O O Si O O O O Hf Hf Hf O O Hf O Hf O Hf O O Hf O O Hf Hf O O Hf Hf O O Hf Hf O O O O Hf O O Hf O Hf O O Hf O O O O O O O Hf O O O O Hf Hf O O O O O Hf Hf O O O O O O O O Hf Hf Y Y O Y Tl O O O Tl Y O O Tl O Tl O", "tags": "1011010101001010100110011001000000101001000111001101111100101101010111101222222221111221111221211111112211122121212122121112112122111222121222221111111111111111", "positions_angstrom": [[4.581, 9.051, 13.757], [0.029, 0.477, 6.222], [3.024, 0.937, 12.382], [1.305, 0.924, 9.776], [0.359, 4.674, 5.582], [9.419, 2.413, 10.941], [9.82, 3.483, 7.604], [6.489, 1.121, 11.992], [0.684, 6.24, 7.792], [3.95, -0.275, 12.818], [0.181, 1.954, 5.57], [3.672, 9.9, 7.874], [10.295, 7.428, 10.137], [10.15, 7.222, 5.593], [4.855, 3.847, 9.446], [7.643, 7.976, 5.671], [10.309, 6.159, 9.124], [6.54, 6.491, 7.469], [8.519, 3.264, 5.302], [5.056, 0.057, 10.026], [1.41, 8.292, 12.129], [5.299, 6.483, 8.481], [2.772, 0.63, 7.272], [4.223, 4.625, 13.058], [5.351, 1.394, 10.938], [7.267, 3.893, 7.524], [9.726, 9.904, 8.742], [3.232, 4.738, 11.787], [4.418, 3.445, 7.973], [9.18, 8.419, 6.098], [9.658, 9.838, 5.422], [4.358, 3.107, 6.403], [4.987, 6.878, 5.391], [2.139, 1.494, 8.5], [0.431, 4.78, 11.553], [1.559, 10.446, 6.43], [3.947, 7.773, 12.927], [0.732, 6.16, 6.162], [6.57, 6.749, 5.881], [5.273, 8.023, 9.052], [3.713, 6.039, 6.053], [9.44, 8.628, 7.717], [3.912, 6.239, 7.657], [5.768, 2.646, 9.993], [4.294, 9.305, 9.295], [2.823, 6.235, 11.312], [8.556, 4.02, 8.479], [9.779, 0.637, 7.666], [4.095, 1.994, 11.807], [9.824, 3.667, 12.004], [2.232, 6.563, 5.66], [0.237, 2.074, 10.091], [5.591, 5.306, 9.543], [9.24, 8.376, 12.442], [8.434, 3.151, 9.862], [10.472, 7.64, 11.764], [7.074, 5.351, 5.231], [8.817, 5.601, 8.802], [9.121, 1.294, 12.028], [9.993, 3.36, 5.993], [0.514, 4.964, 9.984], [2.098, 0.619, 11.124], [3.708, 4.437, 5.705], [0.698, 9.964, 9.413], [3.584, 1.677, 6.314], [1.761, 4.043, 12.121], [7.146, 3.866, 5.899], [3.58, 4.03, 10.388], [3.249, 8.684, 10.371], [8.563, 10.02, 9.817], [2.905, 7.809, 11.691], [5.812, 2.971, 5.669], [3.459, 2.573, 15.892], [-0.296, 5.289, 23.206], [6.708, 5.289, 23.199], [3.208, 9.17, 21.729], [4.957, 1.335, 22.829], [6.707, 9.172, 21.73], [4.957, 2.805, 21.437], [8.459, 5.334, 21.244], [8.456, 1.334, 22.836], [5.217, 9.406, 17.525], [-0.332, 8.222, 17.359], [2.989, 0.952, 18.057], [1.074, 5.587, 15.94], [4.958, 5.333, 21.244], [8.458, 2.806, 21.445], [3.424, 2.893, 17.87], [8.384, 9.18, 16.999], [3.223, 3.987, 19.614], [6.906, 8.172, 18.101], [6.708, 3.92, 21.726], [6.703, 2.482, 23.257], [-0.295, 4.501, 19.577], [-0.293, 3.922, 21.732], [3.977, 4.434, 15.109], [5.373, 1.876, 18.164], [6.606, -0.994, 19.606], [6.628, 3.176, 17.065], [1.355, -0.045, 19.042], [3.119, 6.128, 15.909], [8.328, 4.164, 17.544], [1.454, 0.086, 21.247], [1.456, 8.058, 21.445], [-0.572, 2.74, 17.019], [-0.134, 9.173, 19.396], [0.411, 1.58, 15.702], [-0.295, 9.172, 21.732], [4.959, 0.082, 21.246], [5.081, 5.628, 19.077], [1.453, 5.336, 21.248], [-0.36, 4.172, 15.551], [3.207, 3.921, 21.728], [3.762, 9.232, 15.184], [3.209, 5.287, 23.202], [6.734, 6.728, 19.585], [8.456, 8.057, 21.44], [3.208, 2.48, 23.255], [3.201, -1.03, 19.584], [4.958, 8.055, 21.44], [4.86, 0.064, 19.027], [8.734, 6.966, 18.102], [6.636, 4.146, 19.504], [-0.294, 0.04, 23.207], [5.97, 3.718, 15.275], [8.339, 5.346, 19.177], [1.457, 1.334, 22.832], [8.126, 1.939, 16.423], [6.706, 7.731, 23.257], [-0.296, 7.732, 23.258], [0.958, 6.626, 17.82], [0.271, 1.555, 18.504], [1.616, 5.303, 19.152], [1.456, 6.585, 22.833], [3.208, 7.729, 23.256], [-0.293, 2.482, 23.259], [2.002, 4.338, 14.612], [6.707, 0.04, 23.206], [3.288, 6.541, 19.022], [3.206, 0.038, 23.201], [1.457, 2.807, 21.443], [8.456, 0.085, 21.25], [4.957, 6.583, 22.829], [8.456, 6.584, 22.83], [7.86, 9.989, 11.817], [3.529, 7.911, 17.156], [6.182, 9.039, 13.679], [0.561, 2.889, 13.939], [8.25, 1.07, 19.161], [1.431, -1.056, 17.188], [5.505, 6.871, 17.423], [1.606, 4.049, 17.502], [8.258, 0.027, 14.997], [2.417, 0.529, 15.732], [4.786, 4.348, 17.422], [0.02, 6.099, 12.378], [6.832, 3.592, 12.906], [-0.028, 7.263, 15.579], [8.171, 6.947, 14.335], [2.141, 1.375, 13.648]]}, "run_times": ["melt and quench of 2 cells with the learned potential PET-MAD, 64 runs (160 atoms): 2,143 to 5,660 s each on 4 vCPUs (AMD EPYC, Intel Xeon).", "r²SCAN relaxation, 124 runs (160 atoms): 97 to 1,588 s each on 16 vCPUs (AMD EPYC, Intel Xeon).", "HSE06 single point, 4 runs (160 atoms): 531 to 1,010 s each on 16 vCPUs (AMD EPYC, Intel Xeon)."]}